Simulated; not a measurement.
{"formula": "C6H8ClN3O5", "space_group": "P-1", "property": "band gap", "method": {"name": "HSE06, without phonons or spin–orbit coupling, but for the values that name the coupling", "program": "dft", "known_error": "In our tests on crystals of molecules or rare-gas atoms, HSE06's gap was 2 to 4.6 eV narrower than our G₀W₀'s and 3.8 narrower than one measured band gap, though 0.3 above one edge of absorption."}, "notes": ["HSE06's band edges were sought on its k-mesh, at points where the ground state's bands lie at or near their edges, and where its own levels pointed to a narrower gap. So a place that symmetry doesn't fix is usually taken from those bands, and is only rough.", "Coordinates of k are in the reciprocal axes of the conventional cell."], "values": {"band_gap_eV": 4.17, "gap_type": "indirect", "valence_top_at": "zone-boundary point k = (0.5, 0.5, 0.5)", "conduction_bottom_at": "Γ", "least_direct_gap_eV": 4.27, "least_direct_gap_at": "near k = (0.28, 0, 0.29)", "band_gap_with_spin_orbit_eV": 4.17}, "structure": {"cell": {"a": 7.064, "b": 7.82, "c": 8.587, "alpha": 72.96, "beta": 77.11, "gamma": 86.51}, "sites": [["C", "2i", 0.1136, 0.4255, 0.2132], ["C", "2i", 0.1552, 0.5908, 0.0937], ["C", "2i", 0.1921, 0.2794, 0.163], ["C", "2i", 0.2705, 0.6085, 0.934], ["C", "2i", 0.306, 0.2966, 1.0011], ["C", "2i", 0.3484, 0.4602, 0.8828], ["H", "2i", 0.0109, 0.7966, 0.1969], ["H", "2i", 0.0263, 0.4152, 0.3365], ["H", "2i", 0.0439, 0.1551, 0.5652], ["H", "2i", 0.1666, 0.1469, 0.2499], ["H", "2i", 0.2481, 0.21, 0.5751], ["H", "2i", 0.3547, 0.8552, 0.7441], ["H", "2i", 0.3623, 0.1766, 0.9689], ["H", "2i", 0.4372, 0.4733, 0.7596], ["O", "2i", 0.1102, 0.2132, 0.6233], ["O", "2i", 0.1855, 0.8924, 0.5025], ["O", "2i", 0.3067, 0.6273, 0.436], ["O", "2i", 0.4438, 0.9081, 0.2678], ["O", "2i", 0.4971, 0.789, 0.5415], ["N", "2i", 0.1047, 0.7608, 0.0967], ["N", "2i", 0.1788, 0.8795, 0.9569], ["N", "2i", 0.2786, 0.7886, 0.8598], ["Cl", "2i", 0.3576, 0.8027, 0.435]], "relaxed_in": "r²SCAN+rVV10", "starting_structure": "a measured one from the Crystallography Open Database"}, "ground_state": {"method": "r²SCAN+rVV10", "program": "dft", "energy_above_hull_meV_per_atom": 575, "band_gap_eV": 3.39, "magnetic_order": "none"}, "notes_on_the_results": {"notes": ["Spin–orbit coupling doesn't change the gap in r²SCAN on this structure, and so is taken not to change HSE06's.", "The remaining notes are on the crystal's structure and ground state.", "Its volume ends 10% smaller than in the measured structure from which it began. The calculation leaves out thermal and zero-point expansion."]}, "run_times": {"this_property": ["HSE06 single point with band energies (46 atoms, 18 k-points, bands at 7 k-points): 26 s on 16 vCPUs (AMD EPYC).", "r²SCAN single point, 2 runs (46 atoms): 7 s (24 k-points) and 16 s (96 k-points) on 16 vCPUs.", "r²SCAN single point with band energies, 2 runs (46 atoms, 24 k-points): 10 s (bands at 44 k-points) and 14 s (bands at 105 k-points) on 16 vCPUs (AMD EPYC).", "r²SCAN+SOC single point with band energies (46 atoms, 24 k-points, with a search for the band edges over many further k-points): 13 s on 16 vCPUs (AMD EPYC).", "Together these used 23 vCPU-minutes.", "Of these, the runs added for a study of the band edges with spin–orbit coupling (methods run: r²SCAN, r²SCAN+SOC) used 16 vCPU-minutes.", "A calculation may also rest on runs that weren't added for it."]}}